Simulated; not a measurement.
{"formula": "C16H12N2O5Pb", "space_group": "C2/c", "property": "orbital make-up of the electronic states", "method": {"name": "r²SCAN+rVV10, with Löwdin's projections of the states", "program": "our DFT code", "known_error": "In our tests on 61 crystals, our DFT code and VASP agreed within 0.05 eV on a centre and 1 point on a share nine times in ten, but another choice of orbitals often changes a share by 10 to 60% of itself, and typically moves a centre by 0.1 eV, or by 0.3 for an early metal's d and 0.7 for a metal's p."}, "notes": ["Our DFT code projects the states on free atoms' orbitals, made orthogonal by Löwdin's method, and our own script averages over energy, so counts and shares are approximate.", "A shell's centre is the mean energy of the middle 80% of its filled states, over all its element's atoms, and its marks are the means around their 10% and 90% points. Its count includes its share of the bonds, so a formally empty shell has one too.", "Energies are from the valence-band top, and states are counted down to −12 eV, or −17 for Pb 6s. A shell may have gaps between its marks, so its centre is a mean and needn't be a level. Weight in a distant band can pull a mark far out, and the centre too.", "The shares of the highest filled and the lowest empty state are means over any states that are degenerate with them. Those within 0.3 eV can differ, since a flatter band nearby can outweigh that state.", "The rest of the states lies in shells that aren't named, such as most elements' outer s, or in no orbital, as between the atoms.", "These states are calculated without spin–orbit coupling, which would split Pb 6p.", "The remaining notes are on the crystal's structure and ground state.", "The gap in r²SCAN+rVV10 is typically 20 to 30% too narrow, by our tests."], "caution": "Some of these results are doubtful; see the notes after them.", "values": {"filled_shells": {"N 2p": {"electrons_per_atom": 3.5, "centre_eV": -4.85, "lower_mark_eV": -10.3, "upper_mark_eV": -1.8}, "H 1s": {"electrons_per_atom": 0.7, "centre_eV": -6.08, "lower_mark_eV": -9.6, "upper_mark_eV": -3.2}, "Pb 6s": {"electrons_per_atom": 1.9, "centre_eV": -5.28, "lower_mark_eV": -8.5, "upper_mark_eV": -0.5}, "Pb 6p": {"electrons_per_atom": 1.0, "centre_eV": -3.28, "lower_mark_eV": -7.4, "upper_mark_eV": -1.1}, "C 2p": {"electrons_per_atom": 2.6, "centre_eV": -5.57, "lower_mark_eV": -9.5, "upper_mark_eV": -1.9}, "O 2p": {"electrons_per_atom": 4.6, "centre_eV": -3.41, "lower_mark_eV": -7.5, "upper_mark_eV": -0.8}}, "shares_within_0.3_eV_of_the_valence_band_top_percent": {"O 2p": 66, "Pb 6s": 13, "C 2p": 10, "N 2p": 3, "H 1s": 2, "Pb 6p": 2, "the rest": 5}, "shares_within_0.3_eV_of_the_conduction_band_bottom_percent": {"C 2p": 72, "N 2p": 23, "Pb 6p": 1, "the rest": 4}, "shares_of_the_highest_filled_state_percent": {"O 2p": 67, "Pb 6s": 14, "C 2p": 9, "N 2p": 3, "H 1s": 2, "Pb 6p": 1, "the rest": 5}, "shares_of_the_lowest_empty_state_percent": {"C 2p": 67, "N 2p": 27, "Pb 6p": 1, "the rest": 4}}, "structure": {"cell": {"a": 10.098, "b": 19.584, "c": 8.707, "beta": 118.17}, "sites": [["N", "8f", 0.0544, 0.1447, 0.4273], ["H", "8f", 0.0569, 0.378, 0.4133], ["H", "8f", 0.0742, 0.4764, 0.9114], ["H", "8f", 0.1307, 0.0945, 0.659], ["H", "8f", 0.1433, 0.3147, 0.6839], ["H", "8f", 0.1715, 0.3996, 0.9959], ["H", "8f", 0.1905, 0.2014, 0.8378], ["Pb", "4e", 0, 0.0347, 0.25], ["C", "8f", 0.0292, 0.2051, 0.3429], ["C", "8f", 0.0296, 0.3311, 0.3382], ["C", "8f", 0.0595, 0.2683, 0.4321], ["C", "8f", 0.1162, 0.4303, 0.8769], ["C", "8f", 0.1104, 0.1446, 0.5987], ["C", "8f", 0.1195, 0.2666, 0.6145], ["C", "8f", 0.1446, 0.2046, 0.6976], ["C", "8f", 0.2353, 0.4504, 0.8241], ["O", "4e", 0, 0.6094, 0.25], ["O", "8f", 0.1599, 0.0118, 0.0705], ["O", "8f", 0.2268, 0.4276, 0.6854]], "relaxed_in": "r²SCAN+rVV10", "starting_structure": "a measured one from the Crystallography Open Database"}, "ground_state": {"method": "r²SCAN+rVV10", "program": "our DFT code", "energy_above_hull_meV_per_atom": 200, "magnetic_order": "none"}, "notes_on_the_results": {"notes": ["What a shell has below the lowest energy that is counted, as in the 2s bands of N, O and F, is left out, so its count can be short. That limit may run through a band here, so the marks and centres of N 2p may depend on it."]}, "run_times": {"this_property": ["Our DFT code, r²SCAN+rVV10 single point with density of states (72 atoms, 4×4×4 k-mesh, 8×8×8 k-mesh for the density of states): 3.7 min on 16 vCPUs (AMD EPYC)."]}}